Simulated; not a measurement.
{"step": "Ir(MeCp)(chd)* → Ir(chd)* + (MeCp)*", "covered_by": "O*, 8 in the cell, or 5.0 a nm²", "abbreviations": {"MeCp": "methylcyclopentadienyl, C6H7", "chd": "1,3-cyclohexadiene, C6H8"}, "face": "Ir(111)", "about": "Part of a network of reactions for the thermal atomic layer deposition of Ir on itself. The slab was cut from the crystal at rev-vdW-DF2's lattice (a = 3.859 Å), and is 11.1 Å thick, with its lowest 67% of atoms held. In rev-vdW-DF2's tests of this slab with Cl, CO and an adatom, a finer k-mesh than the energies' moved an energy of adsorption by up to 0.02 eV (1.0%), a wider cell (where the site was the same) by 0.05 eV (2.3%), and more held layers by 0.06 eV (2.9%), where the percentages are of those energies' mean size.", "method": "Plane-wave PAW DFT in our DFT code. rev-vdW-DF2 made the structures and vibrations, from starts that learned potentials proposed, and r²SCAN+rVV10, optB88-vdW and RPBE are single points on those structures. optB88-vdW is close kin to rev-vdW-DF2, so their agreement shows little. RPBE has no dispersion, so it binds large fragments too weakly, to the slab and to each other. A star marks what is adsorbed. Energies are electronic, with no zero-point energy unless they say so. PET-MAD ran with D3 dispersion. The slab is Ir150, with its lowest 100 atoms held, in a cell of 1.61 nm² by 32.5 Å, with a dipole correction. Its k-mesh is 2×2 shifted for structures and 3×3 shifted for energies, which are extrapolated from a Gaussian smearing of 0.2 eV. Each energy had a search for lower electronic states. rev-vdW-DF2's also tested for a magnet, and the other methods have spin only where it found one. In a bond or a structure the slab's atoms are marked (s) and the layer's (l), and z is from the slab's highest atom under the layer alone. Atoms count as bonded within 1.22 times the sum of their covalent radii plus 0.1 Å, and hollows of different stacking aren't told apart. Wavenumbers are with the slab held still, so by the reduced mass the stretch of a bond to one of its atoms is too low, by up to about half where that atom is much the lighter. The layer is held still too, so the stretch of a heavy atom's bond to one of its light atoms can be several times too low. The layer's copies are spectators, and whatever the equation names is added to them. Every structure has that same count, which stay whole on the slab but are arranged anew, and its energy is taken against the layer alone, as its own search arranged it, which needn't be the lowest way. What is added can squeeze the spectators into the rest of a small cell, which can cost more than on a wide face at this coverage. Only a metal atom that is added, bare or in a complex, may bond to spectators, and not if one of its ligands is their like. Any other bond to one counts as another species, and so as another step. Whether such a layer would form, or last at a process's temperature, isn't tested here. Each reactant and product is at its lowest found, in a cell of its own with the whole layer. But Ir(MeCp)(chd)* was sought by landing the free molecule, so a lower form may lie behind a barrier. A path may pass through such a form, and the values still count from the given one.", "the_layer_alone_in_rev-vdW-DF2": {"copies_by_their_bonds": {"O to 3 Ir": 8}}, "search": "The learned potential PET-MAD began 64 scans, tried tops in 64 further arrangements of the spectators, and refined the lowest. DFT tried 2 of its lowest paths, and a lower one may exist. Moves between sites, of the spectators too, are taken to be faster than the step.", "known_errors": ["Against 15 barriers of small molecules on Ru, Rh, Ir and NiAl, derived from measurements (three are those of functionals that match molecular beams, one of them RPBE), the mean absolute error was 0.41 eV (46% of the mean size) in rev-vdW-DF2, 0.50 (55%) in r²SCAN+rVV10, 0.35 (39%) in optB88-vdW and 0.16 (18%) in RPBE. On average rev-vdW-DF2 put the 7 from the gas 0.56 eV (77%) too low, the 5 splittings on the surface 0.29 eV (31%) too low and the 3 recombinations 0.28 eV (22%) too high. In rev-vdW-DF2, 29 differences between them of over 0.2 eV (0.87 on average) were 58% off, and 86% had the right sign. So rev-vdW-DF2 missed our pass mark (0.2 eV and 25%, with differences under 50% off and 85% right in sign). RPBE met it. Trends between faces are barely tested. No measured case had a halogen, a precursor or a large ligand, or was on Mo or a silicide.", "In all 26 whole reactions that were checked against tabulated enthalpies (of metal halides, carbonyls and RuO₄), all four methods put the way from the gaseous precursor to the film too far uphill, by a mean 1.6 to 1.9 eV a molecule (47% to 57% of the mean size). Their spread doesn't show this error, and how it's shared among the steps is unknown.", "That check is of clean faces. Among spectators only two values were checked, water's binding among O on Ru and CO's barrier to burning among O on Rh (with 0.44 of a layer, against the measured 0.5), and the mean absolute error was 0.18 eV (20% of the mean size) in rev-vdW-DF2, 0.33 (37%) in r²SCAN+rVV10, 0.18 (21%) in optB88-vdW and 0.27 (30%) in RPBE. These are too few for a pass.", "A lower arrangement may exist. A fragment that is no step's reactant has seldom had such a start.", "Of 161 random states and tops on covered faces, a search twice as long from another seed found one lower by over 0.1 eV for 29 (18%), by 1.12 eV at most, and only a higher one for 25. It found one for 1 of the 2 that had none.", "In 14 random cases with no spin in the narrower cells, VASP's r²SCAN+rVV10 gave the saddles' heights over their two ends within 0.008 eV of this program's on average (1.0% of their mean size), and 0.04 eV at worst."], "outcome": "The top is a saddle that was converged on DFT's forces, with a negative curvature along its mode. DFT relaxations from its two sides gave the structures before and after it. Those could stop at 0.05 eV/Å, so either may be a shelf and no true minimum. It's the highest point of a path of several stages, not all of which DFT followed. The reactants are still whole on both sides of this saddle, so it only changes how they're bound. ", "top_above_the_reactants_eV": {"covered": {"rev-vdW-DF2": 0.79, "r²SCAN+rVV10": 0.8, "optB88-vdW": 0.73, "RPBE": 1.06, "range": "0.33 eV, 39% of their mean size (0.07 eV without RPBE)"}}, "top_above_the_free_molecule_eV": {"covered": {"rev-vdW-DF2": -0.59, "r²SCAN+rVV10": -0.93, "optB88-vdW": -0.79, "RPBE": 1.4, "range": "2.33 eV, 251% of their mean size (0.34 eV without RPBE)", "signs": "differ, but only by RPBE's"}}, "rates": {"about": "By transition-state theory, at kT/h over the highest in free energy of the top and the two sides, with no tunnelling, diffusion or count of equivalent paths. Where two fragments meet, a constant is per site, and is to be multiplied by both coverages. The adsorbate's atoms vibrate harmonically on a rigid slab, with imaginary modes and those under 50 cm⁻¹ raised to that, which understates the entropy of what is loosely bound. They leave out the layer's own vibrations and the entropy of its arrangements. The products apart have no energy here, so no rise to them is counted.", "°C": [200, 300, 400], "forward": {"rev-vdW-DF2_zero_point_change_to_the_top_eV": -0.03, "rev-vdW-DF2_prefactor_over_the_top_at_300_°C_per_s": "1.6e+13", "log10_rate_constant_per_s": {"rev-vdW-DF2": [5.0, 6.5, 7.6], "r²SCAN+rVV10": [4.9, 6.4, 7.5], "optB88-vdW": [5.7, 7.1, 8.0], "RPBE": [2.1, 4.1, 5.5], "range": [3.6, 3.0, 2.5], "range_without_RPBE": [0.8, 0.7, 0.5]}}, "from_the_gas": {"about": "Of an ideal gas that is trapped at every collision, and then either leaves or takes this step, on 15 sites a nm². It assumes a free way to where the path begins, which may be a ready hole in the layer, so the real chance may be orders of magnitude lower.", "collisions_per_site_and_s_at_10_Pa": [4300.0, 3900.0, 3600.0], "log10_chance_per_collision_if_the_way_in_is_free": {"rev-vdW-DF2": [0.0, -0.2, -0.5], "r²SCAN+rVV10": [0.0, 0.0, 0.0], "optB88-vdW": [0.0, 0.0, 0.0], "RPBE": [-19.9, -17.2, -15.2], "range": [19.9, 17.2, 15.2], "range_without_RPBE": [0.0, 0.2, 0.5]}}}, "in_rev-vdW-DF2": {"apart": {"Ir(MeCp)(chd)*": "C to 1 Ir"}, "along_the_path": {"before": {"eV_against_the_top_on_the_structures_mesh": -0.43, "parting_Ir1–C11_Å": 2.21, "bonded": "no bond to the slab"}, "top": {"eV_against_the_top_on_the_structures_mesh": 0.0, "parting_Ir1–C11_Å": 2.17, "bonded": "C to 1 Ir"}, "after": {"eV_against_the_top_on_the_structures_mesh": -1.03, "parting_Ir1–C11_Å": 2.47, "bonded": "Ir to 3 Ir; C to 1 Ir"}}, "at_the_top": {"bonds_to_the_slab_Å": {"C7–Ir(s)": [2.49]}, "own_bonds_Å": {"Ir1–C6": 2.42, "C2–C6": 1.49, "C6–C7": 1.46, "Ir1–C9": 2.29, "C7–C9": 1.46, "Ir1–C11": 2.17, "C9–C11": 1.42, "Ir1–C13": 2.2, "C6–C13": 1.42, "C11–C13": 1.44, "Ir1–C15": 2.14, "Ir1–C17": 2.15, "C15–C17": 1.43, "Ir1–C19": 2.15, "C17–C19": 1.43, "C19–C21": 1.52, "C21–C24": 1.54, "Ir1–C27": 2.14, "C15–C27": 1.44, "C24–C27": 1.52}, "bader_charge_e": 0.53, "bader_charges_e": {"Ir1": 0.52, "C2": 0.03, "C6": -0.05, "C7": -0.16, "C9": -0.1, "C11": -0.09, "C13": -0.09, "C15": -0.09, "C17": -0.11, "C19": -0.06, "C21": 0.06, "C24": 0.06, "C27": -0.05}, "work_function_eV": {"the_layer_alone": 6.11, "with_it": 4.49}, "wavenumbers_cm-1": "101i 20 33 38 55 64 87 99 105 129 151 169 213 251 296 327 355 378 397 414 443 518 566 570 593 607 635 781 786 794 810 830 835 850 857 869 882 901 935 946 965 996 1000 1008 1009 1017 1019 1065 1091 1116 1144 1163 1207 1223 1244 1278 1280 1309 1353 1355 1370 1380 1397 1406 1408 1425 1435 1447 1448 2810 2885 2919 2931 2936 2956 2977 2998 3017 3032 3036 3088 3120 3138 3167", "to_the_nearest_spectators_Å": ["H8–O(l) 2.07", "H10–O(l) 2.14", "H5–O(l) 2.30"]}}, "notes": ["The clean face's top is no saddle.", "The two faces' tops are bound in unlike ways, so their difference includes a change of path.", "In RPBE the reactant lies above the free molecule at this structure, so barriers and rates from that state mean little there."], "doubts": ["The barrier to getting through the layer from the gas has no estimate here, and may be what limits this step."], "run_times": ["a search for a fragment's layers with the learned potential PET-MAD (179 atoms): 2,130 s on 16 vCPUs (AMD EPYC).", "anneals by molecular dynamics, and relaxations with a learned potential, and not DFT (158 atoms): 141 s on one shared H100.", "relaxations with a learned potential, and not DFT (158 atoms): 1 s on one shared H100.", "rev-vdW-DF2 relaxation of a slab in our DFT code, 4 runs (158 atoms): 162 to 243 s each on 16 vCPUs (AMD EPYC).", "a run of our DFT code that needed more memory, 3 runs (158 to 186 atoms): 204 to 295 s each on 16 vCPUs (AMD EPYC, Intel Xeon).", "rev-vdW-DF2 single point on a slab in our DFT code, with a search for lower electronic states, 3 runs (158 to 186 atoms): 683 to 1,649 s each on 32 vCPUs (AMD EPYC).", "a search for a fragment's poses with the learned potential PET-MAD (178 atoms): 1,003 s on 16 vCPUs (AMD EPYC).", "a search for a step's saddles with the learned potential PET-MAD, 3 runs (178 to 186 atoms): 3,886 to 10,798 s each on 16 vCPUs (AMD EPYC).", "a search for a fragment's poses among spectators with the learned potential PET-MAD (186 atoms): 926 s on 16 vCPUs (Intel Xeon).", "rev-vdW-DF2 search for a saddle and its ends in our DFT code, with the learned potential PET-MAD choosing the steps, 3 runs (186 atoms): 2,089 to 8,334 s each on 16 vCPUs (AMD EPYC, Intel Xeon).", "r²SCAN+rVV10 single point on a slab in our DFT code, with a search for lower electronic states, 2 runs (158 to 186 atoms): 733 to 1,242 s each on 16 vCPUs (AMD EPYC, Intel Xeon).", "optB88-vdW single point on a slab in our DFT code, with a search for lower electronic states, 2 runs (158 to 186 atoms): 217 to 580 s each on 16 vCPUs (AMD EPYC, Intel Xeon).", "RPBE single point on a slab in our DFT code, with a search for lower electronic states, 2 runs (158 to 186 atoms): 166 to 278 s each on 16 vCPUs (AMD EPYC, Intel Xeon).", "rev-vdW-DF2 single point on a slab in our DFT code, with a search for lower electronic states (158 atoms): 92 s on 16 vCPUs (AMD EPYC).", "rev-vdW-DF2 force constants of an adsorbate by finite differences in our DFT code, 5 runs (186 atoms): 2,125 to 3,276 s each on 16 vCPUs (AMD EPYC, Intel Xeon)."]}